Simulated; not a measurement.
{"formula": "K3Ag2ZnF9", "space_group": "C2/m", "property": "effective masses", "method": {"name": "r²SCAN without spin–orbit coupling or phonons, as the bare bands' conductivity masses, averaged over each edge's carriers at 300 K", "program": "The DFT code and BoltzTraP2 26.3.1", "known_error": "Our tests don't cover masses that fail their checks, or that are from a gap under 0.1 eV."}, "notes": ["Carrier masses, by BoltzTraP2 on the DFT code's bands in r²SCAN without spin–orbit coupling, whose gap is 0.06 eV. They are averaged over the carriers in all of a band edge's valleys at 300 K, with one relaxation time. The figures in these notes are only a guide, and aren't given as values.", "The remaining notes are on the crystal's structure and ground state.", "r²SCAN can choose the wrong magnetic order, or give one to a crystal that really has none."], "caution": "Some of these results are doubtful; see the notes after them.", "structure": {"cell": {"a": 10.316, "b": 5.994, "c": 7.338, "beta": 90.94}, "sites": [["K", "2a", 0, 0, 0], ["K", "4i", 0.3338, 0, 0.3352], ["Ag", "4i", 0.3349, 0, 0.8244], ["Zn", "2c", 0, 0, 0.5], ["F", "2b", 0, 0.5, 0], ["F", "4e", 0.25, 0.25, 0], ["F", "4i", 0.1687, 0, 0.6424], ["F", "8j", 0.0689, 0.2354, 0.3364]], "relaxed_in": "r²SCAN", "starting_structure": "a calculated one from the Alexandria database"}, "values": {"electron_mass_mₑ": null, "hole_mass_mₑ": null}, "ground_state": {"method": "r²SCAN", "program": "dft", "energy_above_hull_meV_per_atom": 16, "magnetic_order": "antiferromagnetic"}, "notes_on_the_results": {"notes": ["Electrons: 0.59 mₑ along b, 1.33 at 5° from c and 1.60 at 5° from the normal to the bc plane, with a harmonic mean of 0.98. Their density-of-states mass, with all bands and valleys, is 1.93 mₑ. At the edge's own wavevector, the next band of its spin lies 0.21 eV higher. Among the states within 0.1 eV of the edge, that vertical distance falls to zero.", "Holes: 0.60 mₑ at 3° from [10−1], 0.80 along b and 1.77 at 22° from [101], with a harmonic mean of 0.86. Their density-of-states mass, with all bands and valleys, is 1.49 mₑ. At the edge's own wavevector, the next band of its spin lies 0.28 eV lower. Among the states within 0.1 eV of the edge, that vertical distance falls to about 0.05 eV.", "The magnetic cell is twice as large as the crystal's primitive cell. That folds the bands, so the next band can be the same one, brought from another wavevector.", "With a gap under 0.1 eV the masses are unsure, since a slight error in the levels could close it, or change a light mass greatly.", "The remaining notes are on the crystal's structure and ground state.", "The crystal's relaxation began in space group P-3m1 with 15 atoms in the primitive cell, and didn't keep that symmetry.", "Without a U, the gap in r²SCAN of a compound with moments on an open d shell can be several times too narrow."]}, "run_times": {"this_property": ["r²SCAN single point with band energies, 7 runs (30 atoms, 288 k-points, spin-polarised): from 1.9 min (bands at 1 k-point) to 6.3 min (bands at 320 k-points) on 16 vCPUs (Intel Xeon), summing to 29 min.", "BoltzTraP2, band interpolation and Boltzmann transport (30 atoms, 8 bands, 703 irreducible k-points): 15 s on 4 vCPUs (AMD EPYC).", "Together these used 7.7 vCPU-hours."]}}